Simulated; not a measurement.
{"title": "The residual resistivity of Ni2Al3 (D513) with N on sites of Ni, 6.0 for each 100 of all its sites, which is 15% of its Ni sites", "composition, at.%": {"Al": 60.0, "Ni": 34.0, "N": 6.0}, "the perfect crystal": "Ni2Al3 (D513), P-3m1 (164)", "series": ["The residual resistivity of Ni2Al3 (D513) with N on sites of Ni", "The residual resistivity of Ni2Al3 (D513) with defects, about 6 for each 100 of all the crystal's sites", "The residual resistivity of aluminides with N on sites of the other element, about 6 for each 100 of all the crystal's sites"], "method": "The Kubo–Greenwood formula, summed by our own script on the levels and velocities of plane-wave PAW DFT in VASP 6.6.1, in r²SCAN, PBEsol and LDA, all on structures that PBEsol relaxed at 520 eV on 2×2×2 k-points. Each method has one self-consistent run on each cell, on 8 other inequivalent k-points, at 400 eV, with a Gaussian smearing of 0.1 eV and the PBE PAW datasets N, Al and Ni. These cells have no spin, since PBEsol, begun with parallel moments, had kept none over 0.15 μB by the end of its relaxation, though its iterations can lose weak ones. A periodic cell conducts perfectly by itself, so each one's conductivity, as a mean over directions, was summed with an added scattering rate η of 0.1 to 0.5 eV (a Lorentzian's half width), and fitted to 1/(ρ + aη) + cη. The result is the cells' mean ρ, and the extrapolation is our own. The atoms are at rest, so it leaves out phonons, as well as grain boundaries, surfaces, spin–orbit coupling and localisation beyond the cell.", "structures found by": "Three supercells of different shapes each had 120 Al and 80 Ni sites. In each, 12 random Ni atoms were replaced by N. Each cell was shaken and relaxed on the learned potential PET-MAD, and PBEsol then relaxed its atoms and its cell. The disorder is frozen in, and wasn't annealed. We didn't calculate whether the crystal would hold so much, or would hold it in this form, so a real film may instead have other defects, clusters or a second phase.", "our tests": "We compared about 680 of our results with about 3 defects for each 100 sites, in PBEsol, with the dilute limit by another method and program, which they needn't match exactly. In hosts with ample carriers, about 530 defects with no spin gave a median of 0.99 times that limit, with four fifths between 0.78 and 1.22 times, and all between 0.3 and 2.5. Another 70 weak scatterers, whose limit is under 5 µΩ·cm, gave 0.8 to 2.3 times, and 34 that were run with spin 0.2 to 1.9. In semimetals and other hosts with few carriers, 46 gave 0.1 to 3.3 times. That leaves out the cases that we call unresolved and ten whose guests lay in another place, and no larger amount was compared. The functionals share these errors, so their spread is no bound on them.", "lab check": "This method narrowly passed its lab check on crystals. r²SCAN (or PBEsol, for three with moments) was off by a factor of 1.32 on average, where our limit for passing is 1.35, against the measured residual resistivities of 21 crystals with 2 to 26% of vacancies or solutes. It gave 0.6 to 1.3 times the measured value, but 3.5 times for one nitride whose perfect crystal is unstable. It put in the right order all ten pairs that differ only in amount, and whose measured values differ by over 20%. None had interstitials or exchanged atoms, and none was of NiAl, TiN, Ru, Mo, Rh or Ir.", "doubts": ["Some of these results are doubtful; see the notes after them."], "results": {"r²SCAN": {"the residual resistivity, in µΩ·cm": 124, "the same from each cell alone, µΩ·cm": [114, 116, 143], "the same from η of 0.2 to 0.6 eV, µΩ·cm": 127, "the same for the perfect crystal, which should give zero, µΩ·cm": 0.9, "states at the Fermi level, per eV and atom": 0.25, "the perfect crystal's states there": 0.25}, "PBEsol": {"the residual resistivity, in µΩ·cm": 117, "the same from each cell alone, µΩ·cm": [108, 111, 134], "the same from η of 0.2 to 0.6 eV, µΩ·cm": 120, "the same for the perfect crystal, which should give zero, µΩ·cm": 1.0, "states at the Fermi level, per eV and atom": 0.28, "the perfect crystal's states there": 0.28}, "LDA": {"the residual resistivity, in µΩ·cm": 117, "the same from each cell alone, µΩ·cm": [107, 109, 133], "the same from η of 0.2 to 0.6 eV, µΩ·cm": 119, "the same for the perfect crystal, which should give zero, µΩ·cm": 1.0, "states at the Fermi level, per eV and atom": 0.27, "the perfect crystal's states there": 0.28}}, "the methods' range, as % of their mean": 6, "the resistivity over the number of defects for each 100 of all the sites, µΩ·cm": {"r²SCAN": 21, "PBEsol": 20, "LDA": 20}, "each element's rough share of the states at the Fermi level within the atoms' spheres, in r²SCAN, %": {"Al": 18, "Ni": 77, "N": 4}, "the relaxed cells, in PBEsol": {"density, g/cm³": 4.58, "the perfect crystal's density, g/cm³": 4.89, "swelling over the perfect crystal with as many sites, % by volume (unsure by 0.5 points or more)": -0.4, "the largest principal strain of any cell against the perfect crystal, at equal volumes, % (unsure by up to 2 points)": 2.5, "rms move of the atoms from their sites, Å": 0.33, "shortest and typical distance from an atom of the first element to the nearest of the second, Å": {"N–N": [2.78, 2.97], "N–Ni": [3.08, 3.33], "N–Al": [1.83, 1.89], "Ni–Ni": [2.54, 2.66], "Ni–Al": [2.27, 2.38], "Al–Al": [2.54, 2.7]}}, "the first cell": {"vectors, Å": [[-5.964, 10.25, 4.973], [11.852, 6.779, 0.021], [-2.009, 3.403, -14.913]], "atoms, Å": [["N", -2.01, 5.68, -8.21], ["N", -2.66, 7.91, -11.3], ["N", -3.32, 8.45, -8.64], ["N", 1.8, 7.62, -11.48], ["N", 1.84, 8.09, -1.71], ["N", -0.03, 11.23, -1.76], ["N", 2.8, 5.96, -8.2], ["N", -1.15, 14.33, -1.49], ["N", 3.73, 8.98, -13.08], ["N", 3.84, 9.38, -3.16], ["N", 2.06, 12.36, -3.18], ["N", 5.74, 5.01, -3.43], ["Al", 11.77, 6.8, 0.0], ["Al", -2.07, 5.84, -11.65], ["Al", -0.07, 4.57, -13.2], ["Al", -2.03, 3.49, -10.27], ["Al", -2.01, 5.67, -6.36], ["Al", -0.37, 4.65, -8.31], ["Al", 9.83, 10.18, -4.83], ["Al", -1.99, 5.73, -1.72], ["Al", 0.07, 4.59, -3.19], ["Al", 9.8, 10.21, -0.02], ["Al", -4.18, 9.09, -11.83], ["Al", -2.1, 8.0, -13.18], ["Al", -3.93, 7.16, -9.99], ["Al", -3.81, 8.96, -6.81], ["Al", -1.74, 7.56, -8.11], ["Al", -3.99, 6.85, -4.84], ["Al", -3.97, 9.18, -1.77], ["Al", -1.9, 8.08, -3.14], ["Al", -3.99, 6.88, -0.08], ["Al", -4.0, 9.1, 3.21], ["Al", -2.05, 7.97, 1.75], ["Al", -5.96, 10.22, -10.02], ["Al", -5.99, 12.54, -6.76], ["Al", -4.07, 11.44, -8.24], ["Al", -5.98, 10.31, -4.94], ["Al", 0.03, 2.34, -6.75], ["Al", -3.92, 11.51, -3.26], ["Al", -5.97, 10.29, -0.08], ["Al", -0.06, 2.31, -1.76], ["Al", -4.09, 11.37, 1.74], ["Al", 2.06, 3.49, -4.94], ["Al", 1.87, 6.09, -1.73], ["Al", 3.85, 4.55, -3.15], ["Al", 1.9, 3.37, 0.02], ["Al", 0.25, 8.99, -11.64], ["Al", 2.11, 7.9, -13.36], ["Al", 0.43, 6.85, -10.13], ["Al", -0.08, 9.0, -6.73], ["Al", 2.1, 7.9, -8.11], ["Al", 0.02, 6.86, -4.78], ["Al", 0.17, 9.23, -1.68], ["Al", 2.27, 8.31, -3.53], ["Al", 0.0, 6.87, 0.17], ["Al", 0.0, 9.02, 3.26], ["Al", 1.94, 7.83, 1.81], ["Al", -2.27, 9.6, -9.91], ["Al", -2.07, 12.47, -6.8], ["Al", -0.11, 11.29, -8.21], ["Al", -1.99, 10.27, -4.95], ["Al", -1.63, 12.4, -1.75], ["Al", 0.37, 11.48, -3.58], ["Al", -1.92, 10.29, 0.06], ["Al", -2.11, 12.49, 3.22], ["Al", -0.12, 11.45, 1.75], ["Al", -4.03, 13.61, -9.98], ["Al", 2.04, 5.65, -11.82], ["Al", -2.02, 14.74, -8.28], ["Al", -3.99, 13.74, -5.09], ["Al", 1.77, 5.72, -6.67], ["Al", -1.9, 14.7, -3.22], ["Al", -0.1, 13.64, 4.71], ["Al", 3.51, 8.73, -11.25], ["Al", 5.52, 8.1, -13.2], ["Al", 3.96, 6.63, -9.58], ["Al", 4.01, 9.06, -6.65], ["Al", 6.01, 7.91, -8.16], ["Al", 4.05, 6.68, -5.13], ["Al", 3.49, 9.08, -1.35], ["Al", 5.5, 8.34, -3.22], ["Al", 3.9, 6.78, 0.12], ["Al", 1.9, 12.35, -11.59], ["Al", 3.92, 10.97, -13.09], ["Al", 1.95, 10.21, -9.58], ["Al", 1.97, 12.55, -6.76], ["Al", 4.02, 11.41, -8.19], ["Al", 1.99, 10.26, -5.45], ["Al", 1.62, 12.19, -1.36], ["Al", 3.73, 11.33, -3.28], ["Al", 1.95, 10.22, 0.63], ["Al", 1.96, 12.46, 3.25], ["Al", 4.03, 11.34, 1.89], ["Al", -0.09, 13.56, -9.94], ["Al", -0.08, 16.04, -6.78], ["Al", 1.89, 14.81, -8.2], ["Al", -0.01, 13.65, -5.3], ["Al", 0.19, 15.74, -1.88], ["Al", 2.05, 14.33, -3.3], ["Al", -0.2, 13.91, 0.17], ["Al", 5.76, 5.72, -1.66], ["Al", 1.72, 14.83, 1.78], ["Al", 7.84, 6.74, -5.06], ["Al", 7.79, 9.06, -1.78], ["Al", 9.81, 7.91, -3.23], ["Al", 7.8, 6.79, -0.24], ["Al", 5.79, 12.44, -11.72], ["Al", 7.8, 11.35, -13.18], ["Al", 5.92, 10.23, -9.92], ["Al", 6.07, 12.53, -6.76], ["Al", 8.12, 11.51, -8.28], ["Al", 5.87, 10.22, -5.15], ["Al", 5.75, 12.45, -1.74], ["Al", 7.8, 11.34, -3.18], ["Al", 5.84, 10.22, -0.01], ["Al", 5.89, 12.55, 3.24], ["Al", 7.79, 11.29, 1.7], ["Al", 3.88, 13.58, -9.96], ["Al", 3.91, 15.98, -6.75], ["Al", 5.81, 14.75, -8.23], ["Al", 3.95, 13.65, -5.22], ["Al", 3.86, 15.89, -1.79], ["Al", 5.87, 14.76, -3.24], ["Al", 3.93, 13.61, 0.08], ["Al", 3.88, 15.88, 3.2], ["Al", 5.88, 14.81, 1.72], ["Al", 1.88, 17.05, -9.9], ["Al", 7.73, 9.04, -11.72], ["Al", 3.82, 18.22, -8.21], ["Al", 1.93, 17.1, -4.94], ["Al", 7.94, 9.15, -6.74], ["Al", 3.92, 18.23, -3.24], ["Ni", -0.08, 2.31, 0.73], ["Ni", 0.0, 4.65, -10.76], ["Ni", 0.03, 4.55, -5.68], ["Ni", -1.99, 5.7, -4.08], ["Ni", 0.02, 4.65, -0.73], ["Ni", -2.06, 5.71, 0.68], ["Ni", -1.95, 7.96, -5.55], ["Ni", -3.97, 9.15, -4.25], ["Ni", -1.9, 8.05, -0.71], ["Ni", -3.99, 9.15, 0.69], ["Ni", -3.98, 11.28, -10.7], ["Ni", -6.03, 12.49, -9.25], ["Ni", -4.01, 11.33, -5.79], ["Ni", -6.0, 12.67, -4.29], ["Ni", -3.86, 11.48, -0.77], ["Ni", 0.0, 2.32, -4.26], ["Ni", -4.04, 11.36, 4.24], ["Ni", 2.08, 5.79, -4.23], ["Ni", 3.75, 4.59, -0.77], ["Ni", 1.96, 5.6, 0.84], ["Ni", -0.01, 8.92, -9.14], ["Ni", 1.92, 7.92, -5.76], ["Ni", 0.09, 9.19, -4.34], ["Ni", -0.06, 9.09, 0.9], ["Ni", -0.11, 11.12, -10.61], ["Ni", -2.08, 12.33, -9.26], ["Ni", -0.09, 11.35, -5.86], ["Ni", -1.98, 12.59, -4.35], ["Ni", -2.1, 12.49, 0.83], ["Ni", -2.06, 14.72, -10.71], ["Ni", 1.96, 5.66, -14.27], ["Ni", -2.0, 14.79, -5.84], ["Ni", 5.81, 7.91, -10.6], ["Ni", 4.01, 9.06, -9.06], ["Ni", 5.93, 7.87, -5.74], ["Ni", 5.75, 7.96, -0.77], ["Ni", 4.02, 8.99, 0.96], ["Ni", 3.87, 11.25, -10.6], ["Ni", 1.91, 12.52, -9.18], ["Ni", 4.01, 11.42, -5.85], ["Ni", 3.78, 11.32, -0.49], ["Ni", 1.92, 12.61, 0.88], ["Ni", 1.9, 14.75, -10.62], ["Ni", -0.14, 15.97, -9.23], ["Ni", 1.96, 14.85, -5.77], ["Ni", 0.07, 15.79, -4.3], ["Ni", 2.0, 14.65, -0.73], ["Ni", 1.91, 14.76, 4.21], ["Ni", 7.75, 9.03, -4.24], ["Ni", 9.81, 7.95, -0.76], ["Ni", 7.76, 8.97, 0.71], ["Ni", 7.82, 11.43, -10.73], ["Ni", 6.02, 12.57, -9.26], ["Ni", 7.87, 11.35, -5.61], ["Ni", 5.79, 12.45, -4.24], ["Ni", 7.82, 11.35, -0.74], ["Ni", 5.89, 12.51, 0.73], ["Ni", 5.78, 14.74, -10.74], ["Ni", 3.9, 15.91, -9.22], ["Ni", 5.98, 14.83, -5.77], ["Ni", 3.89, 15.85, -4.27], ["Ni", 5.86, 14.78, -0.75], ["Ni", 3.83, 15.91, 0.72], ["Ni", 3.86, 18.18, -10.67], ["Ni", 7.72, 9.08, -14.19], ["Ni", 3.89, 18.2, -5.73], ["Ni", 7.95, 9.17, -9.23], ["Ni", 9.86, 7.94, -5.72]]}, "notes_on_the_results": {"doubts": ["In the relaxation up to 15 of a cell's atoms on sites moved by over 0.6 Å, so many of its defects may have changed their form, and the name says only how they began."]}, "run_times": ["relaxations with the learned potential PET-MAD, and not DFT, 4 runs (200 atoms): 23 to 109 s each on 4 vCPUs (AMD EPYC, Intel Xeon).", "PBEsol test for moments, in VASP, 4 runs (200 atoms): 869 to 1,832 s each on 32 vCPUs (AMD EPYC, Intel Xeon).", "PBEsol relaxation, in VASP, 8 runs (200 atoms): 576 to 7,779 s each on 32 vCPUs (AMD EPYC, Intel Xeon).", "r²SCAN single point with optical matrix elements, in VASP, 6 runs (200 atoms): 2,113 to 2,713 s each on 32 vCPUs (AMD EPYC, Intel Xeon).", "PBEsol single point with optical matrix elements, in VASP, 6 runs (200 atoms): 1,260 to 2,005 s each on 32 vCPUs (AMD EPYC, Intel Xeon).", "LDA single point with optical matrix elements, in VASP, 6 runs (200 atoms): 1,073 to 2,290 s each on 32 vCPUs (AMD EPYC, Intel Xeon)."]}